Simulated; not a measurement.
{"formula": "Mg5CdO6", "space_group": "C2/m", "property": "shifts of the vibrations at Γ with pressure", "method": {"name": "harmonic modes at Γ, from force constants by perturbation theory in r²SCAN, in cells with 2% less and more volume, with the shape and atoms relaxed", "program": "The DFT code, with our own scripts for the modes and their slopes", "known_error": "In our tests on 14 insulators without moments, half of 62 measured slopes, all under 10 cm⁻¹ per GPa, were met within 0.4, and nine in ten within 1.1."}, "notes": ["A Grüneisen parameter is −d ln ν/d ln V, and a slope is that times the frequency over the bulk modulus, both at zero pressure and 0 K.", "In our tests, two codes' Grüneisen parameters differed by up to 0.15 for lines above 170 cm⁻¹, and mostly by up to 0.4 for those from 90 to 150, and none under 90 was compared. For a line near 90 cm⁻¹ that pressure softens fast, they were −5.9 and −4.4.", "Polar modes are taken at their transverse frequencies.", "The cell's angles change too, so the axes' changes needn't add up to the volume's.", "The remaining notes are on the crystal's structure and ground state.", "The gap in r²SCAN is typically 20 to 30% too narrow, by our tests."], "structure": {"cell": {"a": 5.284, "b": 9.145, "c": 5.275, "beta": 109.63}, "sites": [["Mg", "2a", 0, 0, 0], ["Mg", "4g", 0, 0.3331, 0], ["Mg", "4h", 0, 0.1675, 0.5], ["Cd", "2d", 0, 0.5, 0.5], ["O", "4i", 0.2371, 0, 0.7657], ["O", "8j", 0.2373, 0.1761, 0.2434]], "relaxed_in": "r²SCAN", "starting_structure": "a calculated one from the Alexandria database"}, "values": {"highest_mode_slope_cm-1_per_GPa": 4.8, "highest_mode_gruneisen_parameter": 1.3, "least_gruneisen_parameter_of_modes_from_50_cm-1": 1.1, "modes": [{"frequency_cm-1": 165, "symmetry": "Bu", "allowed_in": "infrared", "gruneisen_parameter": 1.3, "slope_cm-1_per_GPa": 1.3, "kinetic_energy_and_motion": "Cd 57%, Mg 22%, O 21%"}, {"frequency_cm-1": 183, "symmetry": "Bu", "allowed_in": "infrared", "gruneisen_parameter": 1.49, "slope_cm-1_per_GPa": 1.7, "kinetic_energy_and_motion": "Cd 61%, Mg 24%, O 16%"}, {"frequency_cm-1": 186, "symmetry": "Au", "allowed_in": "infrared", "gruneisen_parameter": 1.52, "slope_cm-1_per_GPa": 1.8, "kinetic_energy_and_motion": "Cd 56%, Mg 31%"}, {"frequency_cm-1": 238, "symmetry": "Bu", "allowed_in": "infrared", "gruneisen_parameter": 2.22, "slope_cm-1_per_GPa": 3.3, "kinetic_energy_and_motion": "Mg 92%"}, {"frequency_cm-1": 257, "symmetry": "Bg", "allowed_in": "Raman", "gruneisen_parameter": 2.05, "slope_cm-1_per_GPa": 3.3, "kinetic_energy_and_motion": "Mg 98%"}, {"frequency_cm-1": 275, "symmetry": "Au", "allowed_in": "infrared", "gruneisen_parameter": 1.74, "slope_cm-1_per_GPa": 3.0, "kinetic_energy_and_motion": "Mg 78%, O 17%"}, {"frequency_cm-1": 278, "symmetry": "Bg", "allowed_in": "Raman", "gruneisen_parameter": 1.74, "slope_cm-1_per_GPa": 3.0, "kinetic_energy_and_motion": "Mg 91%"}, {"frequency_cm-1": 298, "symmetry": "Bu", "allowed_in": "infrared", "gruneisen_parameter": 3.04, "slope_cm-1_per_GPa": 5.6, "kinetic_energy_and_motion": "O 66%, Mg 34%; stretches Mg–O"}, {"frequency_cm-1": 305, "symmetry": "Ag", "allowed_in": "Raman", "gruneisen_parameter": 2.35, "slope_cm-1_per_GPa": 4.4, "kinetic_energy_and_motion": "O 81%, Mg 19%; stretches Mg–O"}, {"frequency_cm-1": 306, "symmetry": "Au", "allowed_in": "infrared", "gruneisen_parameter": 2.62, "slope_cm-1_per_GPa": 5.0, "kinetic_energy_and_motion": "Mg 67%, O 33%; stretches Mg–O"}, {"frequency_cm-1": 311, "symmetry": "Bg", "allowed_in": "Raman", "gruneisen_parameter": 2.09, "slope_cm-1_per_GPa": 4.0, "kinetic_energy_and_motion": "O 90%; stretches Mg–O"}, {"frequency_cm-1": 317, "symmetry": "Bu", "allowed_in": "infrared", "gruneisen_parameter": 2.64, "slope_cm-1_per_GPa": 5.2, "kinetic_energy_and_motion": "Mg 57%, O 41%; stretches Mg–O"}, {"frequency_cm-1": 330, "symmetry": "Bu", "allowed_in": "infrared", "gruneisen_parameter": 1.86, "slope_cm-1_per_GPa": 3.8, "kinetic_energy_and_motion": "Mg 86%"}, {"frequency_cm-1": 336, "symmetry": "Ag", "allowed_in": "Raman", "gruneisen_parameter": 1.63, "slope_cm-1_per_GPa": 3.4, "kinetic_energy_and_motion": "Mg 80%, O 20%"}, {"frequency_cm-1": 337, "symmetry": "Bg", "allowed_in": "Raman", "gruneisen_parameter": 1.87, "slope_cm-1_per_GPa": 3.9, "kinetic_energy_and_motion": "Mg 94%"}, {"frequency_cm-1": 359, "symmetry": "Au", "allowed_in": "infrared", "gruneisen_parameter": 1.42, "slope_cm-1_per_GPa": 3.2, "kinetic_energy_and_motion": "O 62%, Mg 35%"}, {"frequency_cm-1": 365, "symmetry": "Bu", "allowed_in": "infrared", "gruneisen_parameter": 1.45, "slope_cm-1_per_GPa": 3.3, "kinetic_energy_and_motion": "O 73%, Mg 26%"}, {"frequency_cm-1": 377, "symmetry": "Au", "allowed_in": "infrared", "gruneisen_parameter": 2.15, "slope_cm-1_per_GPa": 5.0, "kinetic_energy_and_motion": "O 54%, Mg 46%; stretches Mg–O"}, {"frequency_cm-1": 382, "symmetry": "Bg", "allowed_in": "Raman", "gruneisen_parameter": 2.11, "slope_cm-1_per_GPa": 5.0, "kinetic_energy_and_motion": "O 63%, Mg 37%; stretches Mg–O"}, {"frequency_cm-1": 400, "symmetry": "Bu", "allowed_in": "infrared", "gruneisen_parameter": 1.16, "slope_cm-1_per_GPa": 2.9, "kinetic_energy_and_motion": "Mg 74%, O 23%"}, {"frequency_cm-1": 400, "symmetry": "Ag", "allowed_in": "Raman", "gruneisen_parameter": 1.49, "slope_cm-1_per_GPa": 3.7, "kinetic_energy_and_motion": "Mg 68%, O 32%"}, {"frequency_cm-1": 412, "symmetry": "Ag", "allowed_in": "Raman", "gruneisen_parameter": 1.55, "slope_cm-1_per_GPa": 4.0, "kinetic_energy_and_motion": "O 69%, Mg 31%"}, {"frequency_cm-1": 423, "symmetry": "Bg", "allowed_in": "Raman", "gruneisen_parameter": 1.13, "slope_cm-1_per_GPa": 3.0, "kinetic_energy_and_motion": "Mg 62%, O 38%"}, {"frequency_cm-1": 451, "symmetry": "Bg", "allowed_in": "Raman", "gruneisen_parameter": 1.37, "slope_cm-1_per_GPa": 3.8, "kinetic_energy_and_motion": "O 97%"}, {"frequency_cm-1": 479, "symmetry": "Ag", "allowed_in": "Raman", "gruneisen_parameter": 1.2, "slope_cm-1_per_GPa": 3.6, "kinetic_energy_and_motion": "O 100%; stretches Mg–O"}, {"frequency_cm-1": 479, "symmetry": "Bg", "allowed_in": "Raman", "gruneisen_parameter": 1.3, "slope_cm-1_per_GPa": 3.9, "kinetic_energy_and_motion": "O 95%"}, {"frequency_cm-1": 486, "symmetry": "Bu", "allowed_in": "infrared", "gruneisen_parameter": 1.51, "slope_cm-1_per_GPa": 4.5, "kinetic_energy_and_motion": "O 90%"}, {"frequency_cm-1": 487, "symmetry": "Au", "allowed_in": "infrared", "gruneisen_parameter": 1.1, "slope_cm-1_per_GPa": 3.3, "kinetic_energy_and_motion": "O 96%"}, {"frequency_cm-1": 492, "symmetry": "Bu", "allowed_in": "infrared", "gruneisen_parameter": 1.11, "slope_cm-1_per_GPa": 3.4, "kinetic_energy_and_motion": "Mg 86%"}, {"frequency_cm-1": 501, "symmetry": "Ag", "allowed_in": "Raman", "gruneisen_parameter": 1.32, "slope_cm-1_per_GPa": 4.1, "kinetic_energy_and_motion": "O 98%"}, {"frequency_cm-1": 529, "symmetry": "Bu", "allowed_in": "infrared", "gruneisen_parameter": 1.82, "slope_cm-1_per_GPa": 6.0, "kinetic_energy_and_motion": "O 79%, Mg 20%; stretches Mg–O"}, {"frequency_cm-1": 539, "symmetry": "Au", "allowed_in": "infrared", "gruneisen_parameter": 1.42, "slope_cm-1_per_GPa": 4.7, "kinetic_energy_and_motion": "O 96%"}, {"frequency_cm-1": 589, "symmetry": "Ag", "allowed_in": "Raman", "gruneisen_parameter": 1.3, "slope_cm-1_per_GPa": 4.8, "kinetic_energy_and_motion": "O 99%"}], "bulk_modulus_GPa": 161, "percent_change_of_axes_for_1_percent_of_volume": {"a": 0.33, "b": 0.34, "c": 0.33}}, "ground_state": {"method": "r²SCAN", "program": "dft", "energy_above_hull_meV_per_atom": 55, "magnetic_order": "none"}, "notes_on_the_results": {"notes": ["A separate calculation of its harmonic spectrum, by frozen waves, found no imaginary mode at its own wavevectors."]}, "run_times": {"this_property": ["r²SCAN relaxation in a fixed cell, 7 runs (12 atoms, 288 k-points): from 8 s (1 step) to 15 s (3 steps) on 16 vCPUs (AMD EPYC), summing to 85 s.", "r²SCAN DFPT Γ-point phonons with their ground state, 3 runs (12 atoms, 100 k-points): 11 to 12 s each on 16 vCPUs (AMD EPYC), summing to 34 s.", "Together these used 32 vCPU-minutes."]}}